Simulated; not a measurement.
{"formula": "Hf4CoCuAs2", "space_group": "Pm", "property": "relaxed structure and formation energy", "method": {"name": "r²SCAN", "program": "dft", "known_error": "On magnetic metals in our tests, it missed measured formation enthalpies by 0.08 eV per atom and volumes by 2% on average. Its competing phases and elements may have used any of our builds. Put on one zero, their energies agreed within 0.13 meV per atom in nine of ten, but about one magnetic run in fifty ended in another state."}, "notes": ["A learned potential took the relaxation's first steps, and DFT finished it. No distortion of lower symmetry was looked for, except any that an order of spins or orbitals brings, so the crystal may be unstable against one.", "The values with spin–orbit coupling rest on a further run, with no atom moved and the spins started along c. All the others leave it out.", "The hull is built from a list of measured and predicted phases of these elements, in the same method. Most of those were relaxed by a learned potential and then loosely by DFT, which in a few left the potential's cell as it was.", "In our tests the cohesive energies of 22 transition metals missed by 0.4 eV per atom on average, and a compound carries its elements' errors in proportion.", "The states at the Fermi level are averaged over about 0.1 eV.", "A label such as Hf1 counts that element's sites, in the structure's order.", "Our list of phases has no other structure of this formula, so none was compared.", "r²SCAN puts the magnetic metals Cr, Fe and Co too low in energy beside many of their compounds, so one that has been made can seem unstable, most of all where that element is among its competing phases. In our tests, the formation energies of CoSb, Co₂P, Zr₂Co, HfCo₂, FeGe, FeSi and Cr₃Si lay about 0.1 to 0.2 eV per atom above measured ones, but those of Pt's alloys with Cr or Fe (CrPt₃, FePt, FePt₃ and Fe₃Pt) lay about as far below.", "r²SCAN can give a metal moments that are too large, or that the real one lacks, and can choose the wrong order."], "values": {"formation_energy_eV_per_atom": -0.727, "energy_above_hull_meV_per_atom": 36, "cohesive_energy_eV_per_atom": 5.7, "band_gap_eV": 0.0, "states_at_fermi_level_per_eV_per_atom": 0.52, "unenhanced_sommerfeld_coefficient_mJ_per_K2_per_mol_of_atoms": 1.23, "density_g_per_cm3": 11.87, "volume_Å3_per_atom": 17.25, "magnetic_order": "antiferromagnetic", "kind_of_order_is_decided_in_this_method": true, "net_moment_μB_per_formula_unit": 0.0, "formation_energy_with_spin_orbit_eV_per_atom": -0.729, "band_gap_with_spin_orbit_eV": 0.0, "states_at_fermi_level_with_spin_orbit_per_eV_per_atom": 0.52, "dimensions_of_bonding": 3, "is_polar": true, "nearest_neighbours_Å": {"Cu–As": 2.42, "Co–As": 2.43, "Hf–Co": 2.6, "Hf–Cu": 2.72}, "neighbours": {"Hf1": "2 Co at 2.60 and 2.99 Å, 2 Cu at 2.73 Å, 3 As (2 at 2.75 and 1 at 3.00 Å) and 8 Hf at 3.26 to 3.66 Å", "Hf2": "2 Cu at 2.72 Å, 4 As (2 at 2.72, 1 at 2.74 and 1 at 2.87 Å), 1 Co at 2.95 Å and 8 Hf at 3.32 to 3.66 Å", "Hf3": "2 Co at 2.66 Å, 4 As (1 at 2.74, 2 at 2.78 and 1 at 2.83 Å), 1 Cu at 2.99 Å and 9 Hf at 3.28 to 3.66 Å", "Hf4": "2 Co at 2.62 Å, 2 Cu at 2.72 and 2.97 Å, 3 As (2 at 2.81 and 1 at 2.85 Å) and 9 Hf at 3.26 to 3.66 Å", "Co": "2 As at 2.43 Å and 7 Hf at 2.60 to 2.99 Å", "Cu": "2 As at 2.42 Å (98° apart) and 7 Hf at 2.72 to 2.99 Å", "As1": "2 Cu at 2.42 Å (98° apart) and 7 Hf at 2.74 to 3.00 Å", "As2": "2 Co at 2.43 Å (97° apart) and 7 Hf at 2.72 to 2.85 Å"}, "shortest_distances_of_other_pairs_Å": {"Co–Co": 3.66, "Cu–Cu": 3.66}, "lowest_mixture_of_other_formulas": [{"formula": "Hf5CoAs3", "space_group": "Pnma", "share_of_atoms": 0.723, "formation_energy_eV_per_atom": -0.935, "structure_is_from": "the Materials Project"}, {"formula": "Hf2Cu7", "space_group": "C2/m", "share_of_atoms": 0.161, "formation_energy_eV_per_atom": -0.168, "structure_is_by_analogy": true}, {"formula": "HfCo", "space_group": "Pm-3m", "share_of_atoms": 0.089, "formation_energy_eV_per_atom": -0.412, "structure_is_from": "the Materials Project"}, {"formula": "Hf2As", "space_group": "Pnnm", "share_of_atoms": 0.027, "formation_energy_eV_per_atom": -0.904, "structure_is_from": "the Materials Project"}], "energy_above_that_mixture_meV_per_atom": 36}, "structure": {"cell": {"a": 5.272, "b": 3.657, "c": 7.576, "beta": 109.16}, "sites": [["Hf", "1a", 0, 0, 0], ["Hf", "1a", 0.4795, 0, 0.5032], ["Hf", "1b", 0.0718, 0.5, 0.6597], ["Hf", "1b", 0.5426, 0.5, 0.1336], ["Co", "1a", 0.4001, 0, 0.8715], ["Cu", "1b", 0.1397, 0.5, 0.2832], ["As", "1a", 0.9023, 0, 0.3679], ["As", "1b", 0.64, 0.5, 0.7845]], "relaxed_in": "r²SCAN", "before_relaxation": {"source": "a calculated one from the Open Quantum Materials Database", "space_group": "Pm", "cell": {"a": 5.288, "b": 3.681, "c": 7.58, "beta": 109.59}, "sites": [["Hf", "1a", 0, 0, 0], ["Hf", "1a", 0.482, 0, 0.5063], ["Hf", "1b", 0.0706, 0.5, 0.664], ["Hf", "1b", 0.5395, 0.5, 0.135], ["Co", "1a", 0.4034, 0, 0.8762], ["Cu", "1b", 0.1396, 0.5, 0.2845], ["As", "1a", 0.9025, 0, 0.3702], ["As", "1b", 0.6386, 0.5, 0.7869]]}}, "notes_on_the_results": {"notes": ["Through their 3 As, Hf1 and Hf4 each share edges with 3 Hf, and corners with 12 Hf (Hf–As–Hf 73 to 155°). Through their 4 As, Hf2 and Hf3 each share edges with 5 Hf, and corners with 14 Hf (Hf–As–Hf 73 to 155°). That count leaves out Co and Cu.", "The formation energy is relative to hcp Hf, ferromagnetic fcc Co (lower in r²SCAN than its usual form), fcc Cu and black As (not its usual form)."]}, "run_times": {"relaxation_and_ground_state": ["The learned potential PET-OMat, first guess at the structure, which DFT may not use (8 atoms): 10 s on 4 vCPUs (AMD EPYC).", "r²SCAN single point, 10 runs (8 atoms): from 24 s (240 k-points, light settings) to 73 s (240 k-points, spin-polarised, light settings) on 4 vCPUs (AMD EPYC), summing to 6.2 min.", "r²SCAN single point, 12 runs: from 20 s (8 atoms, 630 k-points) to 4.1 min (32 atoms, 192 k-points, spin-polarised) on 16 vCPUs (AMD EPYC), summing to 14 min.", "r²SCAN relaxation, 4 runs: from 25 s (8 atoms, 270 k-points, 6 steps) to 4.9 min (32 atoms, 72 k-points, spin-polarised, 6 steps) on 16 vCPUs (AMD EPYC), summing to 8.0 min.", "r²SCAN single point with band energies (16 atoms, 384 k-points, bands at 242 k-points, spin-polarised): 4.0 min on 16 vCPUs (AMD EPYC).", "r²SCAN single point with density of states (16 atoms, 75 k-points, 600-point k-mesh for the density of states, spin-polarised): 84 s on 16 vCPUs (AMD EPYC).", "r²SCAN+SOC single point with density of states (16 atoms, 75 k-points, 600-point k-mesh for the density of states): 3.8 min on 16 vCPUs (AMD EPYC).", "Together these used 8.7 vCPU-hours."]}}